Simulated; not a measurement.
{"formula": "Ag2MoI4O14", "space_group": "C2/c", "property": "relaxed structure and ground state", "method": {"name": "PBE+D3", "program": "dft", "in_general": "The crystal is relaxed with density functional theory in a plane-wave PAW code, using PBE+D3, with spin. That is PBE, a GGA functional, with the D3(BJ) correction for dispersion forces. DFT starts from a learned potential's guess (PET-MAD or PET-OMat) where that lies near the starting structure, and from the starting structure too where the guess goes far. A few collinear magnetic orders are tried wherever a moment survives, and the relaxation keeps the starting symmetry unless such an order lowers it. All this is at 0 K, for perfectly ordered crystals, without zero-point energy, spin–orbit coupling or a Hubbard U."}, "structure": {"cell": {"a": 12.404, "b": 5.77, "c": 17.496, "beta": 98.74}, "sites": [["Ag", "8f", 0.1677, 0.0018, 0.462], ["Mo", "4e", 0, 0.9225, 0.25], ["I", "8f", 0.0457, 0.422, 0.5896], ["I", "8f", 0.2137, 0.5105, 0.8261], ["O", "8f", 0.0141, 0.1548, 0.859], ["O", "8f", 0.0481, 0.3052, 0.9979], ["O", "8f", 0.1117, 0.1062, 0.2543], ["O", "8f", 0.1167, 0.3725, 0.7463], ["O", "8f", 0.1161, 0.3848, 0.3885], ["O", "8f", 0.1678, 0.261, 0.5691], ["O", "8f", 0.2341, 0.2456, 0.1197]], "relaxed_in": "PBE+D3", "starting_structure": "a measured one from the Crystallography Open Database", "before_relaxation": {"space_group": "C2/c", "cell": {"a": 12.629, "b": 5.703, "c": 17.521, "beta": 99.78}, "sites": [["Ag", "8f", 0.1768, 0.0036, 0.461], ["Mo", "4e", 0, 0.9341, 0.25], ["I", "8f", 0.0413, 0.3962, 0.5886], ["I", "8f", 0.213, 0.4908, 0.8254], ["O", "8f", 0.0134, 0.1367, 0.8604], ["O", "8f", 0.0485, 0.3008, 0.9992], ["O", "8f", 0.1087, 0.1181, 0.2569], ["O", "8f", 0.1119, 0.3606, 0.7482], ["O", "8f", 0.127, 0.4086, 0.3911], ["O", "8f", 0.1612, 0.2468, 0.571], ["O", "8f", 0.2321, 0.2707, 0.1258]]}}, "values": {"volume_Å3_per_atom": 14.73, "density_g_per_cm3": 5.6, "formation_energy_eV_per_atom": -0.604, "band_gap_eV": 1.79, "least_direct_gap_eV": 1.9, "magnetic_order": "none"}, "measured": ["Measured at an unlisted temperature: a = 12.629 Å, b = 5.703 Å, c = 17.521 Å and β = 99.78° (Sun et al., Dalton Transactions, 2009; COD 7024506). The relaxed volume is 0.5% smaller. In the measured cell, the relaxed fractional coordinates put every atom within 0.20 Å of its measured place. One I atom's 3 nearest O in the measured crystal lie at a mean of 1.85 Å, and in the relaxed one the same atoms lie at a mean of 1.91 Å. Either the calculation or the measurement may be at fault, since published coordinates are often much less sure than the cell."], "notes_on_the_results": {"notes": ["Relaxed Ag₂MoI₄O₁₄: space group C2/c, 42 atoms in the primitive cell, 14.73 Å³ per atom, 5.60 g/cm³", "Neighbours: Ag has 6 O at 2.40 to 2.59 Å [distorted AgO₆ trigonal prism]. Mo has 6 O (2 at 1.74, 2 at 1.94 and 2 at 2.24 Å) [MoO₆ octahedron, uneven bonds, angles 76 to 105°]. I1 has 5 O (3 at 1.86 to 1.99 and 2 at 2.25 to 2.38 Å). I2 has 3 O (1 at 1.82, 1 at 1.85 and 1 at 1.88 Å) [IO₃ trigonal pyramid]. O1 has 1 Mo at 1.94 Å, 1 I at 1.99 Å (Mo–O–I 130°) and 1 Ag at 2.58 Å. O2 and O5 have 2 I (1 at 1.85 to 1.90 and 1 at 2.25 to 2.38 Å) and 1 Ag at 2.45 to 2.59 Å. O3 has 1 Mo at 1.74 Å. O4 has 1 I at 1.88 Å and 1 Mo at 2.24 Å (I–O–Mo 130°). O6 has 1 I at 1.86 Å and 2 Ag at 2.40 and 2.58 Å. O7 has 1 I at 1.82 Å and 1 Ag at 2.50 Å (I–O–Ag 128°). The shortest Ag–Ag distance is 3.65 Å and Ag–Mo 3.99 Å.", "Formation energy: −0.604 eV per atom, from fcc Ag (space group Fm-3m), bcc Mo (space group Im-3m), solid I₂ (space group Cmce) and O₂ molecules.", "Magnetism: no moments survive from a start with parallel spins.", "Band gap (PBE+D3): 1.79 eV, indirect, from the zone-boundary point k = (1, 0, 0) to a point near k = (0, 0.4, 0). The least direct gap is 1.90 eV, at a point near k = (0, 0.4, 0). Here k is in the reciprocal axes of the conventional cell."]}, "run_times": {"this_calculation": ["The learned potential PET-MAD, first guess at the structure, which DFT may not use (42 atoms): 20 s on 4 vCPUs (AMD EPYC).", "PBE+D3 single point (42 atoms, 15 k-points, spin-polarised): 99 s on 4 vCPUs (Intel Xeon).", "PBE+D3 relaxation, 2 runs (42 atoms): 22 s (15 k-points, 12 steps) and 23 s (80 k-points, 2 steps) on 16 vCPUs (AMD EPYC).", "PBE+D3 single point with band energies, 2 runs (42 atoms, 15 k-points): 17 s (bands at 47 k-points) and 24 s (bands at 70 k-points) on 16 vCPUs (AMD EPYC).", "s-dftd3, D3 dispersion energies at several volumes (42 atoms): 1 s on 4 vCPUs (Intel Xeon).", "Together these used 31 vCPU-minutes."]}}